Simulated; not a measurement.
{"formula": "CaPdCl6", "space_group": "P-31c", "property": "relaxed structure and formation energy", "method": {"name": "r²SCAN+rVV10", "program": "dft", "known_error": "On layered crystals in our tests, it missed measured formation enthalpies by 0.08 eV per atom and volumes by 1.9% on average. Its competing phases and elements may have used any of our builds. Put on one zero, their energies agreed within 0.13 meV per atom in nine of ten, but about one magnetic run in fifty ended in another state."}, "notes": ["A learned potential took the relaxation's first steps, and DFT finished it. No distortion of lower symmetry was looked for, except any that an order of spins or orbitals brings, so the crystal may be unstable against one.", "The hull is built from a list of measured and predicted phases of these elements, in the same method. Most of those were relaxed by a learned potential and then loosely by DFT, which in a few left the potential's cell as it was.", "In our tests the cohesive energies of 22 transition metals missed by 0.4 eV per atom on average, and a compound carries its elements' errors in proportion.", "Through its 6 Cl, Ca shares edges with 3 Pd. Through its 6 Cl, Pd shares edges with 3 Ca.", "The formation energy is relative to fcc Ca, fcc Pd (ferromagnetic in r²SCAN+rVV10, unlike the real metal; the moments lower that metal by about 10 meV per Pd atom) and Cl₂ molecules.", "In our tests on compounds of Rh, Ir, Pd, Pt or Au with oxygen or a halogen, the gap in r²SCAN+rVV10 was typically 30 to 50% narrower than HSE06's, which may itself be too wide."], "structure": {"cell": {"a": 6.491, "c": 11.368}, "sites": [["Ca", "2a", 0, 0, 0.25], ["Pd", "2c", "1/3", "2/3", 0.25], ["Cl", "12i", 0.041, 0.3784, 0.1284]], "relaxed_in": "r²SCAN+rVV10", "before_relaxation": {"source": "a guess, made by putting other elements into another crystal's structure, and relaxing or resizing it with learned potentials", "space_group": "C2/c", "cell": {"a": 6.557, "b": 11.325, "c": 11.937, "beta": 90.49}, "sites": [["Ca", "4e", 0, 0.0005, 0.25], ["Pd", "4e", 0, 0.6669, 0.25], ["Cl", "8f", 0.1448, 0.4784, 0.8657], ["Cl", "8f", 0.1458, 0.1889, 0.8663], ["Cl", "8f", 0.2131, 0.168, 0.3656]]}}, "values": {"formation_energy_eV_per_atom": -1.412, "energy_above_hull_meV_per_atom": 0, "cohesive_energy_eV_per_atom": 3.23, "band_gap_eV": 1.86, "gap_is_direct": false, "least_direct_gap_eV": 1.87, "density_g_per_cm3": 2.88, "volume_Å3_per_atom": 25.93, "magnetic_order": "none", "dimensions_of_bonding": 2, "is_polar": false, "nearest_neighbours_Å": {"Pd–Cl": 2.34, "Ca–Cl": 2.71}, "neighbours": {"Ca": "6 Cl at 2.71 Å [CaCl₆ octahedron, angles 77 to 96°]", "Pd": "6 Cl at 2.34 Å [PdCl₆ octahedron]", "Cl": "1 Pd at 2.34 Å and 1 Ca at 2.71 Å"}, "shortest_distances_of_other_pairs_Å": {"Ca–Pd": 3.75}, "lowest_mixture_of_other_formulas": [{"formula": "PdCl3", "space_group": "C2/c", "share_of_atoms": 0.5, "formation_energy_eV_per_atom": -0.661, "structure_is_by_analogy": true}, {"formula": "CaCl2", "space_group": "Pbca", "share_of_atoms": 0.375, "formation_energy_eV_per_atom": -2.808, "structure_is_by_analogy": true}, {"formula": "Cl2", "space_group": "Cmce", "share_of_atoms": 0.125, "formation_energy_eV_per_atom": -0.207, "structure_is_from": "the Materials Project"}], "energy_above_that_mixture_meV_per_atom": -3}, "notes_on_the_results": {"notes": ["The crystal's relaxation began in space group C2/c with 16 atoms in the primitive cell, and ended within 0.03 Å of the higher symmetry of space group P-31c.", "The strongest bonds, judged by their lengths, form layers, and the shortest contact between those is Cl–Cl at 3.48 Å.", "The CaCl₂ in the mixture lies 10 meV per atom below a measured form, which is in space group Pnnm (COD 1011280).", "Another structure of this formula, one from Alexandria in space group C2/c, lies 5 meV per atom below the crystal, which counts as a tie, and its volume is about 8% smaller.", "No moments survive from a start with parallel spins.", "The band gap is indirect, from M to a point near k = (0.45, −0.22, 0.33). The least direct gap lies at a point near k = (0.66, −0.32, 0.35). Here k is in the reciprocal axes of the conventional cell."]}, "run_times": {"relaxation_and_ground_state": ["The learned potential PET-MAD, first guess at the structure, which DFT may not use (16 atoms): 10 s on 4 vCPUs (Intel Xeon).", "r²SCAN+rVV10 single point (16 atoms, 24 k-points, spin-polarised): 16 s on 16 vCPUs (Intel Xeon).", "r²SCAN+rVV10 relaxation, 2 runs (16 atoms): 12 s (96 k-points, 2 steps) and 16 s (24 k-points, 6 steps) on 16 vCPUs (Intel Xeon).", "r²SCAN+rVV10 single point with band energies, 3 runs (16 atoms, 24 k-points): from 7 s (bands at 45 k-points) to 25 s (bands at 50 k-points) on 16 vCPUs, summing to 44 s.", "Together these used 24 vCPU-minutes."]}}